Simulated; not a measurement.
{"formula": "La2IrPd", "space_group": "P2_1/m", "property": "Bader charges", "method": {"name": "r²SCAN, with Bader's analysis of the density", "program": "our DFT code", "known_error": "In our tests on over 100 crystals, our DFT code's and VASP's mean charges of an element differed by 0.01 e in the median, and by about 0.3 e at most, in perchlorates, where our DFT code's match a calculation with all the electrons."}, "notes": ["A Bader charge is not an oxidation state: in a salt it's usually smaller, and in an alloy it also counts how the atoms share the space.", "Our own script averages the atoms' charges, and gives any maximum of the density on a bond between two like atoms of a non-metal or metalloid to those atoms.", "Electrons between the atoms, as in an electride, count as an atom's unless the density has a maximum there.", "The values leave out spin–orbit coupling."], "structure": {"cell": {"a": 6.044, "b": 4.341, "c": 8.026, "beta": 109.88}, "sites": [["La", "2e", 0.2232, 0.25, 0.4411], ["La", "2e", 0.2309, 0.25, 0.9228], ["Ir", "2e", 0.6809, 0.25, 0.2917], ["Pd", "2e", 0.6758, 0.25, 0.7942]], "relaxed_in": "r²SCAN", "starting_structure": "a calculated one from the Open Quantum Materials Database"}, "values": {"mean_charges_e": {"La": 1.4, "Ir": -1.65, "Pd": -1.14}, "mean_basin_volumes_Å3": {"La": 22.2, "Ir": 28.7, "Pd": 25.9}}, "ground_state": {"method": "r²SCAN", "program": "our DFT code", "energy_above_hull_meV_per_atom": 0, "magnetic_order": "none"}, "run_times": {"this_property": ["Our DFT code, r²SCAN single point with Bader charges (8 atoms, 432 k-points): 18 s on 16 vCPUs (AMD EPYC)."]}}